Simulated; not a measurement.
{"formula": "AgCuI2Br6", "space_group": "P-1", "property": "magnetic ground state among collinear orders", "method": {"name": "r²SCAN+rVV10", "program": "dft", "known_error": "On oxides and halides that come out as metals without a U in our tests, it told rightly whether a magnet has a net moment or is an antiferromagnet in 25 of 44, and gave moments to 32 of 38 that have no magnetic order. Its competing phases and elements may have used any of our builds. Put on one zero, their energies agreed within 0.13 meV per atom in nine of ten, but about one magnetic run in fifty ended in another state."}, "notes": ["The moments are spins alone, and a site's is that within a sphere whose radius is about 0.4 of its atom's shortest bond.", "A label such as Br2 counts that element's sites, in the structure's order.", "The values with spin–orbit coupling rest on a further run, with no atom moved and the spins started along c. All the others leave it out.", "Without a U, r²SCAN+rVV10 can turn an insulating oxide or halide with moments into a metal.", "r²SCAN+rVV10 can give a metal moments that are too large, or that the real one lacks, and can choose the wrong order."], "caution": "Some of these results are doubtful; see the notes after them.", "structure": {"cell": {"a": 6.246, "b": 7.131, "c": 8.019, "alpha": 119.73, "beta": 104.62, "gamma": 95.96}, "sites": [["Ag", "1a", 0, 0, 0], ["Cu", "1f", 0.5, 0, 0.5], ["I", "2i", 0.1439, 0.5927, 0.8449], ["Br", "2i", 0.1507, 0.0763, 0.3658], ["Br", "2i", 0.3122, 0.6249, 0.4016], ["Br", "2i", 0.424, 0.1835, 0.9071]], "relaxed_in": "r²SCAN+rVV10", "starting_structure": "a calculated one from the Alexandria database"}, "values": {"magnetic_order": "antiferromagnetic", "kind_of_order_is_decided_in_this_method": true, "net_moment_μB_per_formula_unit": 0.0, "site_moments_μB": {"Ag": [0.14, -0.14], "Cu": [0.39, -0.39], "I": [0.07, -0.07], "Br2": [0.06, -0.06]}, "with_spin_orbit": {"sizes_of_spin_moments_μB": {"Cu": 0.39}}, "without_it_on_the_same_k_points": {"sizes_of_spin_moments_μB": {"Cu": 0.39}}, "list_of_orders": [{"order": "the ground state's order (spins opposed in all of the Cu–Cu pairs at 6.26 Å, none at 7.14 Å and all at 7.65 Å)", "energy_meV_per_magnetic_atom": -10.1}, {"order": "spins opposed in none of the Cu–Cu pairs at 6.26 Å, all at 7.14 Å and all at 7.65 Å", "energy_meV_per_magnetic_atom": -3.6}, {"order": "parallel spins", "energy_meV_per_magnetic_atom": 0}, {"order": "spins opposed in all of the Cu–Cu pairs at 6.26 Å, none at 7.14 Å and none at 7.65 Å", "energy_meV_per_magnetic_atom": 4.0}]}, "ground_state": {"method": "r²SCAN+rVV10", "program": "dft", "energy_above_hull_meV_per_atom": 37}, "notes_on_the_results": {"notes": ["By their coarse meshes of k-points, the list's energies can be several meV off.", "The crystal's relaxation moved far from the starting structure.", "Spins are opposed in all of the Cu–Cu pairs at 6.25 Å and in none at 7.13 Å. The spins form alternating (1 0 −1) layers, 5.4 Å apart.", "This is the lowest state found from 16 collinear starts. The list's distances and energies, per Cu, are from rougher runs with fewer k-points, on the structure relaxed from parallel spins. With the two compared states relaxed and with the full k-points, this state lies 11.5 meV per Cu below parallel spins. The list leaves out further states, from +4.1 up.", "Spin–orbit coupling takes the ground state's density of states at the Fermi level from 0.23 to 0.32 per eV per atom."]}}